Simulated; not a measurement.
{"formula": "LaGe2", "space_group": "I4_1/amd", "property": "orbital make-up of the electronic states", "method": {"name": "r²SCAN, with Löwdin's projections of the states", "program": "our DFT code", "known_error": "In our tests on 61 crystals, our DFT code and VASP agreed within 0.05 eV on a centre and 1 point on a share nine times in ten, but another choice of orbitals often changes a share by 10 to 60% of itself, and typically moves a centre by 0.1 eV, or by 0.3 for an early metal's d and 0.7 for a metal's p."}, "notes": ["Our DFT code projects the states on free atoms' orbitals, made orthogonal by Löwdin's method, and our own script averages over energy, so counts and shares are approximate.", "A shell's centre is the mean energy of the middle 80% of its filled states, over all its element's atoms, and its marks are the means around their 10% and 90% points. Its count includes its share of the bonds, so a formally empty shell has one too.", "Energies are from the Fermi level, and states are counted down to −12 eV, or −17 for La 5d, Ge 4s and Ge 4p. A shell may have gaps between its marks, so its centre is a mean and needn't be a level. Weight in a distant band can pull a mark far out, and the centre too.", "Densities of states are of both spins, and are converged to about 5%, except beside narrow peaks and in dips. Those at the Fermi level are averaged over about 0.1 eV, so beside a steep edge they take in its tail.", "The rest of the states lies in shells that aren't named, such as most elements' outer s, or in no orbital, as between the atoms. Most metals' empty p shells aren't projected on, so their neighbours' counts and shares take in part of that weight.", "The d shell of La is wide enough to take in part of the neighbours' states, so its weight in the filled states and at the Fermi level can be too high.", "The f shell of La is empty in the free atom, so its count is mixed in from other states, and its weight in the filled states and at the Fermi level depends much on the projection."], "structure": {"origin_choice": 2, "cell": {"a": 4.321, "c": 15.51}, "sites": [["La", "4a", 0, 0.75, 0.125], ["Ge", "8e", 0, 0.25, 0.2932]], "relaxed_in": "r²SCAN", "starting_structure": "a calculated one from the Materials Project"}, "values": {"filled_shells": {"La 5d": {"electrons_per_atom": 2.1, "centre_eV": -2.51, "lower_mark_eV": -8.5, "upper_mark_eV": -0.5}, "La 4f": {"electrons_per_atom": 0.2, "centre_eV": -1.61, "lower_mark_eV": -5.7, "upper_mark_eV": -0.2}, "Ge 4s": {"electrons_per_atom": 1.4, "centre_eV": -8.65, "lower_mark_eV": -11.2, "upper_mark_eV": -2.3}, "Ge 4p": {"electrons_per_atom": 2.7, "centre_eV": -3.36, "lower_mark_eV": -8.1, "upper_mark_eV": -1.1}}, "states_at_the_fermi_level_per_eV_per_atom": 0.39, "mean_states_per_eV_per_atom_in_ranges_from_the_fermi_level": {"−1.5 to 0 eV": 0.4, "−0.3 to 0 eV": 0.34, "0 to 0.3 eV": 0.46, "0 to 1.5 eV": 0.64}, "shares_at_the_fermi_level_percent": {"Ge 4p": 37, "La 5d": 36, "Ge 4s": 13, "La 4f": 10, "the rest": 4}, "states_at_the_fermi_level_per_eV_per_atom_of_its_element": {"La 5d": 0.42, "La 4f": 0.12, "Ge 4s": 0.073, "Ge 4p": 0.22}}, "ground_state": {"method": "r²SCAN", "program": "our DFT code", "energy_above_hull_meV_per_atom": 16, "magnetic_order": "none"}, "notes_on_the_results": {"notes": ["Within 1.5 eV of the Fermi level the density of states, per eV and atom and averaged over about 0.1 eV, is highest (0.98) at the upper end of that range. Within 1.5 eV of the Fermi level it is lowest (0.32) at −0.10 eV."]}, "run_times": {"this_property": ["Our DFT code, r²SCAN single point with density of states (6 atoms, 9×9×9 k-mesh, 16×16×16 k-mesh for the density of states): 10 s on 16 vCPUs (AMD EPYC)."]}}